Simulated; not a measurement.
{"sort": "an etchant's first reaction at a bond", "process": "chemical etching, by neutral molecules or atoms in a vacuum, with no ions, light or solvent", "equation": "the surface + Cl₂(g) → Cl (on its neighbour Si52) + Cl (on the site's own Si49), with the surface's Si49–Si52 parted", "notation": "A star marks an atom that is bound to the rest of the solid, a dot a dangling bond, and (g) one molecule or atom in the gas.", "surface": "An O atom was put into one of the reacting atom's bonds to the solid.", "molecules": ["Cl₂, chlorine"], "method": {"slab": "The slab was cut from the bulk crystal, with 7 atomic layers and an H-capped back. The lowest 2 layers and their H are held. For this record DFT relaxed all but the 32 held atoms of the slab's 81 (Si₅₆H₁₆OCl₈), in a periodic cell of 10.87 by 10.87 Å at 90° (1.18 nm²) that is 27.5 Å high. The cell's sides and the held atoms' places were set beforehand, with our DFT code, another plane-wave PAW code.", "dft": "Plane-wave PAW DFT in VASP 6.6.1, with a cutoff of 500 eV, a 2×2 mesh of k-points shifted from Γ by 0.5 and 0.5 of a step, Gaussian smearing of 0.01 eV and a dipole correction. Each gas is one molecule in a box, at the same cutoff. The PAW datasets are VASP's Cl_h, H_GW, O_GW_new and Si, whose projectors are applied in real space on slabs. Structures were converged on r²SCAN+rVV10's own forces, to 0.03 eV/Å unless a doubt says otherwise, by our optimiser, in which a learned potential only chooses the next point. Each energy is then a single point from a fresh start, with its total moment held at a whole number. Where a closed shell on a slab had orbitals that polarise easily, or a narrow gap, a start with opposed moments was tried too, and a triplet if that won, if the gap was narrow or, in r²SCAN+rVV10, if one atom had filled and empty levels close together. A molecule with a small gap was tried at other total moments. Other methods began from r²SCAN+rVV10's moments, and on a slab kept an open shell's total. The lowest state is given, and that search can miss a lower one. The values in HSE06-D3(BJ), rev-vdW-DF2 and RPBE are such single points on r²SCAN+rVV10's structures, and not those methods' own minima or saddles. RPBE has no dispersion term, so can put a state that dispersion binds, as it does a large adsorbed molecule, far too high. Short launches in RPBE start each run, seed its spins, and print the charges of r²SCAN+rVV10's orbitals, which they then hold still. Their energies and forces, of which VASP can warn, aren't used. HSE06's exact exchange is on VASP's coarser grid (PRECFOCK = Fast), which by an estimate puts about 1% of such cases off by 0.02 to 0.05 eV, or over 10% of a small value.", "search": "Paths were searched with the potential PET-MAD (PET-MAD-S 1.6, learned from r²SCAN without spin), with D3(BJ) added. From 3 choices of reacting atoms it relaxed 106 poses with the bonds half made, tried to climb from 19 of them to saddles, and drove the bonds from 10 other starts, and found 11 paths, repeats included. The choices were of these sorts: end on; side on. 3 of the lowest paths were then tried in DFT. The record gives one that runs downhill from the gas if there is one, and otherwise the lowest, preferring those without side reactions. Each saddle has a negative curvature in DFT, and was followed down on both sides. A lower path, or another reaction altogether, may exist. Any barrier between the gas and the path's start wasn't searched for in DFT. Beside those counts, a second search from 30 new starts, with another learned potential, offered DFT no further path. Paths that begin after some other reaction were refused.", "clusters": "A value “on a cluster” is the slab's in HSE06-D3(BJ), plus the named method's less HSE06-D3(BJ)'s on H10Cl4OSi6, which is cut from each structure around the reacting atoms, with H on its 10 cut bonds. A gas is its own cluster. Those runs are PySCF's, all-electron and scalar-relativistic (X2C), with density fitting and no counterpoise correction. The functionals are in x2c-TZVPPall with added diffuse functions, and the VV10 and rVV10 terms are evaluated on densities that were converged without them. Whatever the cluster leaves out, such as most of a molecule's binding by dispersion, stays the hybrid's. As a test of the cut, the change from r²SCAN+rVV10 to HSE06-D3(BJ) in the barrier differs by 0.01 eV between cluster and slab, or 2% of that value. In six steps of deposition, ωB97M-V's values on a cluster lay a mean 0.07 eV (6%) from its values on the whole slab in our DFT code, mostly binding more, and 0.19 eV (25%) for one adsorption.", "zero_point_terms": "They are harmonic, from the vibrations of 7 atoms at and around the reacting bonds, with all the others held. DFT's are from central differences of 0.03 Å, which soften the turning of an X–H, so that a free H₂'s or HF's reads up to about 200i cm⁻¹. "}, "known_errors": ["Where 17 saddles from the same search were set against experiments, mostly for small molecules on silicon and metals, r²SCAN+rVV10's energy from the gas was off by 0.38 eV on average (70% of their mean size), and too low in 16. On those molecules ωB97M-V (7%) and CCSD(T) (5%) met our marks. The highest step of one atom's removal didn't predict the measured activation energies of eight whole etches of Si and SiO₂, and missed our mark. Three of those, all by halogens or their atoms, had a stage for which no path to a stable product was found, and the other five were off by 0.8 eV on average (about 80%). These checks, and any counts of repeated searches, are from calculations in our DFT code, another code. The quickest 26 of 28 steps that were searched afresh in both codes had the same sort of outcome, though in one a search found only a part of the path. Their r²SCAN+rVV10 barriers and other energies differed by a mean 0.018 eV (under 2%), and by at most 0.05 eV but for two reaction energies (0.13 and 0.28 eV), whose searches probably found different products. The other 2 weren't compared.", "In a random 44 steps with a whole barrier, a harder search from another seed moved that by a mean 0.04 eV (3%), and lowered no highest saddle by over 0.05 eV, but in two it found only a barrier 0.3 or 0.5 eV (5 or 48%) higher. Of eight with a partial or stray path, it lowered one by 1.05 eV (75% of those barriers' mean). Of 11 with no barrier, it gave a saddle in one. ", "Energies are electronic ones, extrapolated to no smearing, with no zero-point, thermal or entropy terms and no spin–orbit coupling. They hold for this slab and coverage, and the slab's size wasn't varied for this case.", "Only this bond was searched, so the etchant may react more easily at another. "], "doubts": ["Some of these results are doubtful; see the notes after them."], "reacting_bonds": {"mechanism_searched": "A search for the cleavage of just this bond found no path from the whole etchant and surface. So this one asked only for one Cl–Cl bond's parting beside it, and the equation tells what followed.", "how_the_search_began": "end on", "bonds_to_break": ["Cl82–Cl83"], "pairs_that_the_search_drew_together": ["Si49–Cl82"]}, "outcome": "One saddle was found on the path.", "values": [{"quantity": "barrier", "definition": "The energy of the saddle less that of the path's start.", "eV": {"r²SCAN+rVV10": 0.58, "HSE06-D3(BJ)": 0.77, "rev-vdW-DF2": 0.46, "RPBE": 1.05, "ωB97M-V on a cluster": 1.01}, "agreement": "The slab's 3 methods with dispersion span 0.31 eV, or 53% of r²SCAN+rVV10's value.", "zero_point_term_to_add_eV": {"r²SCAN+rVV10": -0.01}}, {"quantity": "saddle's energy from the gas", "definition": "The energy of the saddle less that of the reactants apart. It's negative where the saddle lies below the gas's level.", "eV": {"r²SCAN+rVV10": 0.37, "HSE06-D3(BJ)": 0.56, "rev-vdW-DF2": 0.25, "RPBE": 1.18, "ωB97M-V on a cluster": 0.83}, "agreement": "The slab's 3 methods with dispersion agree on the sign, and span 0.31 eV, or 84% of r²SCAN+rVV10's value. RPBE, without dispersion, has the same sign as r²SCAN+rVV10.", "zero_point_term_to_add_eV": {"r²SCAN+rVV10": 0.0}}, {"quantity": "reverse barrier", "definition": "The energy of the saddle less that of the path's end.", "eV": {"r²SCAN+rVV10": 2.74, "HSE06-D3(BJ)": 2.84, "rev-vdW-DF2": 2.45, "RPBE": 1.96, "ωB97M-V on a cluster": 3.3}, "agreement": "The slab's 3 methods with dispersion span 0.39 eV, or 14% of r²SCAN+rVV10's value.", "zero_point_term_to_add_eV": {"r²SCAN+rVV10": -0.05}}, {"quantity": "largest rise", "definition": "Each method's own largest rise from one state to a later one, between the reactants and the products, among the states that it calculated. In r²SCAN+rVV10 it's from the path's start to the saddle.", "eV": {"r²SCAN+rVV10": 0.58, "HSE06-D3(BJ)": 0.77, "rev-vdW-DF2": 0.46, "RPBE": 1.18, "ωB97M-V on a cluster": 1.01}, "agreement": "The slab's 3 methods with dispersion span 0.31 eV, or 53% of r²SCAN+rVV10's value.", "zero_point_term_to_add_eV": {"r²SCAN+rVV10": -0.01}}, {"quantity": "adsorption energy", "definition": "The energy of the path's start less that of the reactants apart. It's negative where the gas binds, before it reacts. Only places near the reacting sites were searched.", "eV": {"r²SCAN+rVV10": -0.21, "HSE06-D3(BJ)": -0.21, "rev-vdW-DF2": -0.21, "RPBE": 0.12, "ωB97M-V on a cluster": -0.18}, "agreement": "The slab's 3 methods with dispersion agree on the sign, and span 0.00 eV, or 0% of r²SCAN+rVV10's value. RPBE, without dispersion, has the opposite sign to r²SCAN+rVV10.", "zero_point_term_to_add_eV": {"r²SCAN+rVV10": 0.01}}, {"quantity": "reaction energy", "definition": "The energy of the path's end less that of the reactants apart. It's negative where the step releases energy. The product is the minimum in which this path ends, and may not be the lowest.", "eV": {"r²SCAN+rVV10": -2.37, "HSE06-D3(BJ)": -2.28, "rev-vdW-DF2": -2.2, "RPBE": -0.78, "ωB97M-V on a cluster": -2.47}, "agreement": "The slab's 3 methods with dispersion agree on the sign, and span 0.17 eV, or 7% of r²SCAN+rVV10's value. RPBE, without dispersion, has the same sign as r²SCAN+rVV10.", "zero_point_term_to_add_eV": {"r²SCAN+rVV10": 0.05}}], "rate_constants": {"about": "log₁₀ of rates in s⁻¹ over one saddle at one site, by harmonic transition-state theory. Each takes its method's energies, and r²SCAN+rVV10's quantum vibrations of the atoms that the zero-point terms cover, with those under 50 cm⁻¹ raised to that. The spread is that of the methods with dispersion. It isn't the whole error, since tunnelling, other paths, anharmonic motion and the other atoms' entropy are left out. None is given where a barrier is too low for the theory, or from a molecule that the method binds by under 3kT. They haven't been checked against measurements, and aren't rates of growth or etching.", "tables": [{"of": "From the gas over the saddle. It's for a free site and an ideal gas at 1 Torr, and holds while adsorbed molecules mostly desorb again. None is given where they would mostly fill the site.", "rates": [{"celsius": 25, "log10_per_second": {"r²SCAN+rVV10": -4.4, "HSE06-D3(BJ)": -7.7, "rev-vdW-DF2": -2.4, "RPBE": -18.1, "ωB97M-V on a cluster": -12.2}, "spread_in_decades": 9.8}, {"celsius": 250, "log10_per_second": {"r²SCAN+rVV10": -1.4, "HSE06-D3(BJ)": -3.3, "rev-vdW-DF2": -0.3, "RPBE": -9.2, "ωB97M-V on a cluster": -5.9}, "spread_in_decades": 5.6}, {"celsius": 600, "log10_per_second": {"r²SCAN+rVV10": 0.3, "HSE06-D3(BJ)": -0.8, "rev-vdW-DF2": 1.0, "RPBE": -4.4, "ωB97M-V on a cluster": -2.4}, "spread_in_decades": 3.4}]}, {"of": "From the path's start over the saddle. The molecule can desorb instead, so this doesn't rank gases by how readily they react.", "rates": [{"celsius": 25, "log10_per_second": {"r²SCAN+rVV10": 2.2, "HSE06-D3(BJ)": -1.1, "rev-vdW-DF2": 4.2, "RPBE": null, "ωB97M-V on a cluster": -5.2}, "spread_in_decades": 9.4}, {"celsius": 250, "log10_per_second": {"r²SCAN+rVV10": 6.3, "HSE06-D3(BJ)": 4.4, "rev-vdW-DF2": 7.4, "RPBE": null, "ωB97M-V on a cluster": 2.1}, "spread_in_decades": 5.3}]}, {"of": "Backwards from the path's end over the saddle.", "rates": [{"celsius": 25, "log10_per_second": {"r²SCAN+rVV10": -32.4, "HSE06-D3(BJ)": -34.1, "rev-vdW-DF2": -27.5, "RPBE": -19.2, "ωB97M-V on a cluster": -41.9}, "spread_in_decades": 14.4}, {"celsius": 250, "log10_per_second": {"r²SCAN+rVV10": -12.6, "HSE06-D3(BJ)": -13.5, "rev-vdW-DF2": -9.8, "RPBE": -5.1, "ωB97M-V on a cluster": -18.0}, "spread_in_decades": 8.2}, {"celsius": 600, "log10_per_second": {"r²SCAN+rVV10": -2.0, "HSE06-D3(BJ)": -2.6, "rev-vdW-DF2": -0.4, "RPBE": 2.5, "ωB97M-V on a cluster": -5.3}, "spread_in_decades": 4.9}]}]}, "states": {"about": "All of these are r²SCAN+rVV10's, unless a key names another method. An atom's number is its place in the cell, and a bonded neighbour is any atom within about 1.3 times the sum of the covalent radii, which at a saddle can be a mere contact. Energies count from the surface before the step, with any arriving gas far away. An imaginary wavenumber is from DFT's curvature along a direction that the optimiser's model gave, so its size is roughly a lower limit. A slab's gap and edges are those of the whole thin slab at its k-points, surface states and underside included, so they aren't the material's own. Those points omit Γ, so they can overstate even the slab's gap, and serve only to compare states. Where a molecule has no bound empty level, its LUMO is a state of its box. The dipole is the whole cell's, and is positive where its positive end is on top. Bader's charges are left out where their basins were doubtful, and on a slab with covalent bonds between like atoms, where their signs can mislead. Hirshfeld's are on another scale, and are usually several times smaller. ", "in_order": [{"state": "the surface before the step", "is": "a minimum", "bonded_neighbours_Å": {"Si49": "O81 1.63, Cl73 2.04, Si41 2.35, Si52 2.41"}, "hirshfeld_charges_e": {"Si49": 0.24}, "gap_eV": {"r²SCAN+rVV10": 1.71, "HSE06-D3(BJ)": 2.16}, "band_edges_from_the_vacuum_eV": {"r²SCAN+rVV10": {"highest_filled": -6.27, "lowest_empty": -4.56}, "HSE06-D3(BJ)": {"highest_filled": -6.61, "lowest_empty": -4.45}}, "dipole_e_Å": -0.66}, {"state": "the arriving gas", "is": "a molecule of Cl₂", "lengths_Å": {"Cl82–Cl83": 1.99}, "bonded_neighbours_Å": {"Cl82": "Cl83 1.99", "Cl83": "Cl82 1.99"}, "hirshfeld_charges_e": {"Cl82": 0.0, "Cl83": 0.0}, "homo_lumo_gap_eV": {"r²SCAN+rVV10": 3.5, "HSE06-D3(BJ)": 4.8}}, {"state": "the path's start", "is": "a minimum", "energy_eV": -0.21, "lengths_Å": {"Cl82–Cl83": 2.0, "Si49–Cl82": 4.28}, "bonded_neighbours_Å": {"Si49": "O81 1.63, Cl73 2.05, Si41 2.35, Si52 2.41", "Cl82": "Cl83 2.00", "Cl83": "Cl82 2.00"}, "hirshfeld_charges_e": {"Si49": 0.24, "Cl82": -0.01, "Cl83": -0.01}, "gap_eV": {"r²SCAN+rVV10": 1.71, "HSE06-D3(BJ)": 2.16}, "dipole_e_Å": -0.71}, {"state": "the saddle", "is": "a saddle", "energy_eV": 0.37, "lengths_Å": {"Cl82–Cl83": 2.14, "Si49–Cl82": 2.7}, "bonded_neighbours_Å": {"Si49": "O81 1.62, Cl73 2.03, Cl82 2.70, Si41 2.38", "Cl82": "Cl83 2.14, Si52 2.64, Si49 2.70", "Cl83": "Cl82 2.14"}, "hirshfeld_charges_e": {"Si49": 0.26, "Cl82": 0.03, "Cl83": -0.09}, "gap_eV": {"r²SCAN+rVV10": 1.2, "HSE06-D3(BJ)": 1.71}, "dipole_e_Å": -0.77, "other_bonds_since_the_reactants": "Si52–Cl82 formed"}, {"state": "the path's end", "is": "a minimum", "energy_eV": -2.37, "lengths_Å": {"Cl82–Cl83": 2.91, "Si49–Cl82": 2.91}, "bonded_neighbours_Å": {"Si49": "O81 1.63, Cl83 2.06, Cl73 2.10, Si41 2.37", "Cl82": "Si52 2.05", "Cl83": "Si49 2.06"}, "hirshfeld_charges_e": {"Si49": 0.31, "Cl82": -0.04, "Cl83": -0.09}, "gap_eV": {"r²SCAN+rVV10": 1.67, "HSE06-D3(BJ)": 2.12}, "dipole_e_Å": -0.63, "other_bonds_since_the_reactants": "Si49–Cl83 and Si52–Cl82 formed, and Si49–Si52 parted"}]}, "structures": {"about": "Positions in Å of the reacting groups and the atoms that hold them, with the vacuum along +z. The minima and saddles are r²SCAN+rVV10's. The slab is periodic in its plane, so two bonded atoms may be printed a cell apart.", "the path's start": "Si41 4.23 6.77 13.77; Si49 3.56 5.07 15.25; Si52 5.03 3.18 14.97; Cl73 3.63 5.60 17.23; O81 1.99 4.77 14.91; Cl82 2.83 3.17 19.02; Cl83 2.21 1.66 20.17", "the saddle": "Si41 4.25 6.76 13.78; Si49 3.48 5.18 15.39; Si52 5.10 3.12 15.06; Cl73 3.33 6.23 17.13; O81 1.98 4.84 14.88; Cl82 3.37 3.07 17.06; Cl83 2.59 2.46 18.96", "the path's end": "Si41 4.26 6.77 13.85; Si49 2.82 6.17 15.64; Si52 5.43 2.68 14.86; Cl73 2.64 8.22 16.02; O81 1.67 5.29 14.90; Cl82 4.27 3.71 16.21; Cl83 2.69 5.68 17.64"}, "notes_on_the_results": {"doubts": ["By the path's end, Si49–Si52 parted too. The search didn't ask for that, and the energies include it."]}, "run_times": ["relaxations with the learned potential PET-MAD and D3(BJ) (81 atoms): 84 s on 8 vCPUs (AMD EPYC).", "search for the step's paths with the learned potential PET-MAD and D3(BJ), 2 runs (83 atoms): 1,731 to 3,827 s each on 16 vCPUs (AMD EPYC).", "starts for a second search with the learned potential PET-MAD and D3(BJ), 2 runs (83 atoms): 127 to 248 s each on 8 vCPUs (AMD EPYC, Intel Xeon).", "searches for saddles and their ends with a learned potential, and not DFT, 2 runs (83 atoms): 75 to 324 s each on one shared H100.", "search for the lowest product with the learned potential PET-MAD and D3(BJ) (83 atoms): 184 s on 16 vCPUs (Intel Xeon).", "single points of a molecule or a capped cluster in HSE06-D3(BJ), ωB97M-V, r²SCAN+rVV10, in a triple-zeta basis, in PySCF, 2 runs (2 to 19 atoms): 11 to 188 s each on 8 vCPUs (AMD EPYC, Intel Xeon).", "single points of a molecule or a capped cluster in HSE06-D3(BJ), ωB97M-V, r²SCAN+rVV10, in a triple-zeta basis, in PySCF, 3 runs (21 atoms): 167 to 223 s each on 16 vCPUs (AMD EPYC).", "search for open lines to the bond with the learned potential PET-MAD and D3(BJ) (83 atoms): 606 s on 16 vCPUs (AMD EPYC).", "search for an intact product with the learned potential PET-MAD and D3(BJ) (83 atoms): 417 s on 16 vCPUs (AMD EPYC)."]}